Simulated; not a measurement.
{"formula": "Cu2ZrTe2Se", "space_group": "C2/m", "property": "optical response and colour of a metal", "method": {"name": "r²SCAN", "program": "dft", "known_error": "In our tests on 21 metals, its reflectance near 633 nm missed the measured one by 4 percentage points in the median, but by 19 to 28 in copper, TiN and AuAl₂, and in an earlier test by 38 in VN."}, "notes": ["The spectrum is that of independent particles, without local fields or spin–orbit coupling. The free electrons' damping isn't calculated, but taken as 0.1 eV. The transitions between bands are smeared by 0.1 eV, and their lifetimes, which would smooth peaks and dips, are left out.", "A reflectance is a flat surface's at normal incidence, and the colour is that of its mirror reflection in daylight. They and ε are means over polarisations. The film is free-standing and has that mean ε, and the sunlight is AM1.5G. The sphere is far smaller than the wavelength, and a value for a range is a mean over photon energy.", "r²SCAN puts the filled d bands of Cu too high, so any transitions from them begin too low, in a true metal by some tenths of an eV.", "The remaining notes are on the crystal's structure and ground state.", "r²SCAN puts Cu's and Ag's filled d levels too high, so such a compound's gap is typically 0.6 to 1.1 eV too narrow, and can close."], "values": {"unscreened_plasma_energy_of_free_electrons_eV": null, "polarisation_of_plasmon_and_onset": "none, as they are those of the mean ε", "lowest_plasmon_eV": null, "interband_onset_eV": null, "reflectance_percent": {"450 nm": 39, "550 nm": 38, "633 nm": 36, "650 nm": 36}, "permittivity_at_633_nm": {"ε1": 12, "ε2": 7.9}, "interband_ε2": {"0.5 eV": 4.8, "0.75 eV": 2.9, "1 eV": 4.2, "1.25 eV": 5.7, "1.5 eV": 5.2, "2 eV": 7.8, "3 eV": 9.3, "5 eV": 8.0}, "colour_CIELAB": {"L*": 68, "a*": -2, "b*": -1, "C*": 2}, "sunlight_absorbed_by_an_opaque_piece_percent": 64, "daylight_through_a_10_nm_film_percent": 38, "width_of_hyperbolic_range_eV": 0.0, "absorption_of_a_small_sphere_in_water_um2_per_um3": {"400 to 700 nm": 11, "700 to 1350 nm": 2.7}, "mean_interband_ε2_from_800_to_2500_nm": 4.4}, "structure": {"cell": {"a": 20.601, "b": 4.03, "c": 7.266, "beta": 102.05}, "sites": [["Cu", "4i", 0.0516, 0, 0.1434], ["Cu", "4i", 0.2853, 0, 0.5801], ["Zr", "4i", 0.3559, 0, 0.9633], ["Te", "4i", 0.0716, 0, 0.7989], ["Te", "4i", 0.2503, 0, 0.2186], ["Se", "4i", 0.4065, 0, 0.6735]], "relaxed_in": "r²SCAN", "starting_structure": "a calculated one from the Open Quantum Materials Database"}, "ground_state": {"method": "r²SCAN", "program": "dft", "energy_above_hull_meV_per_atom": 21, "magnetic_order": "none"}, "notes_on_the_results": {"notes": ["In this method it is a semimetal, whose few free carriers depend on how the Fermi level is smeared. Their plasma energy comes out about 0.4 eV (0.6 along b, 0.2 nearly perpendicular to the ab plane and 0.2 at 5° from a), which is too rough to count as a value, and the plasmon gets none either.", "Up to 8 eV, the mean ε₂ of the transitions between bands has local peaks of 12 at 2.8 eV and 8.8 at 4.7 eV. It is already over 1 at 0.3 eV, the lowest energy that is looked at, so no onset is given.", "At 633 nm, depending on the polarisation, the reflectance runs from 31 to 39%, a contrast of 8 points.", "The absorption of a small sphere of it in water has no strong, clear peak between 0.5 and 5 eV, but rises to 43 μm² per μm³ by 5 eV. The sphere's plasmon needs ε₁ near −3.5 and a small ε₂.", "From 6.10 eV to 7.49 eV, ε₁ is negative for one polarisation and positive for another. But to count as hyperbolic it has to be larger in size than ε₂ in both, and no such range is 0.05 eV wide. Within that stretch it comes nearest at 6.38 eV, where ε is −1.0 + 7.2i at 11° from c and 0.99 + 6.7i at 23° from a."]}, "run_times": {"this_property": ["r²SCAN single point with independent-particle optics (12 atoms, 225 k-points, 190 bands, k·p interpolation between the k-points): 35 s on 16 vCPUs (AMD EPYC)."]}}